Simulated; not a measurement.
{"material": "amorphous Al₃O₃N", "defect": "O in place of N", "method": "These results are calculated by density functional theory, in the hybrid HSE06 unless a key names another functional. The film is modelled by 6 periodic cells, with no surface, which were chosen from 12 for a low energy and a wide gap. First the learned potential PET-MAD-S 1.6 quenched them from the melt at about 60 K/ps, with springs to keep hot anions from pairing. r²SCAN then aged each by keeping whichever of over 100 local disturbances lowered it, and r²SCAN+rVV10 relaxed it to zero stress. Plain r²SCAN then relaxed its atoms once more. Each site is a random N atom of a cell. The film only relaxes about the defect, and isn't melted or annealed with it, so an impurity that was there during growth may be bonded otherwise. Our plane-wave PAW DFT code relaxed each charge at fixed volume and spin, first in r²SCAN (500 eV) from distorted starts and from the neighbouring charges' structures, and then in HSE06 (450 eV) from the best of those, at the k-point (¼, ¼, ¼), with Γ too for the band edges. Spin–orbit coupling and zero-point motion are left out. Charged cells have Kumagai and Oba's correction, and vertical levels that of Gake et al., both in our own code, with the film's dielectric constants from perturbation theory in r²SCAN, at Γ in one to three of its cells.", "known_error": "In our tests, mostly on vacancies, H and main-group guests in oxides and nitrides, a site's thermodynamic level in HSE06 moved by 0.05 eV in VASP at the same structures (root mean square), by 0.2 in a cell four times as large, and by 0.2 with 60% more starts, which moved a mean of six sites by 0.1. Most hardly moved, and a few by 1 eV or more. Those starts moved HSE06's vertical levels by 0.4 eV, and formation energies in both HSE06 and r²SCAN by 0.2, apart from two sites in Si₃N₄. Where we compared them, HSE06's gaps of such cells lay from about 1.5 eV under measured ones (SiO₂ and AlN) to about 1 over (Nb₂O₅), so whether a level near an edge is in a real film's gap isn't settled.", "check_against_measurements": "We found no measured level of an identified defect in an amorphous nitride. In HSE06, eleven vertical levels in amorphous oxides were 0.9 eV from measured absorption, photoemission and detrapping energies (root mean square), which misses our bar of 0.6, though an absorption also has the attraction that these leave out. The error in a change was 1.2 eV, against 2.1 for predicting none. HSE06's thermodynamic levels in two silicate glasses failed against redox potentials in melts: under 80% of pairs were in order, and changes were worse than predicting none. A melt compensates each charge and these cells don't, and the errors follow the defect's charge, by about 1 eV for each unit.", "definitions": "A level is the Fermi level at which two relaxed charges are equal in energy, whatever barrier lies between them. A vertical level keeps the atoms of its first charge, and has no attraction between electron and hole. Each method's edges are its own highest filled and lowest empty levels of the same cell with nothing added. They can be tail states, and they and the film's own traps can lie on the miscoordinated atoms that a fast quench leaves. U is the level at which a charge gains an electron less that at which it loses one. It is given only at sites where every carrier is on or beside the defect, so its mean needn't be the difference of the mean levels. A carrier counts as spread if under about half of it lies in a sphere of 15 atoms' volume. So small a cell can't hold a shallow, hydrogen-like state. A state with no unpaired electron is spin-restricted. Each method has its own state of each charge, which is the lowest that it found, except that one with a spread carrier has to be 0.7 eV lower to count, and one with a carrier trapped elsewhere 0.5 eV. Charges that weren't tried can be lower, as the film itself can trap further carriers. A bond is any contact within 0.45 Å of the covalent radii's sum that no third atom bridges at over 80°. Formation energies have the Fermi level at the method's own valence edge, and exchange atoms with O₂ molecules and N₂ molecules. They leave out what the glass itself gained, where undoing the defect shows a gain. An atom's spin or share is that in its Voronoi cell.", "charges_tried": ["+1", "0", "−1"], "site": "1 of 6", "place_angstrom": [2.81, 8.33, 9.42], "bonds_of_the_N_that_was_there_in_r2scan": "Al at 1.80, Al at 1.84, Al at 1.93, Al at 2.06 Å", "the_host_cells_atoms_by_number_of_bonds_in_r2scan": {"Al": {"4": 28, "5": 18, "6": 2}, "N": {"4": 16}, "O": {"3": 42, "4": 6}}, "structure_before_relaxing_made_from_the_r2scan_host": {"lattice_angstrom": [[10.774, 0.157, -0.122], [0.156, 10.521, -0.106], [-0.125, -0.107, 10.393]], "positions_angstrom": {"Al1": [5.99, 8.97, 6.45], "Al2": [10.01, 6.45, 3.83], "Al3": [9.03, 1.43, 5.79], "Al4": [8.91, 4.78, 9.29], "Al5": [5.64, 1.36, 5.29], "Al6": [7.68, 0.82, 0.96], "Al7": [2.91, 2.69, 2.61], "Al8": [1.27, 5.14, 8.08], "Al9": [4.89, 2.21, 9.53], "Al10": [9.44, 9.03, 2.05], "Al11": [3.37, 8.53, 4.75], "Al12": [6.07, 7.65, 3.89], "Al13": [5.68, 3.26, 1.41], "Al14": [7.52, 6.14, 5.97], "Al15": [10.36, 1.23, 1.78], "Al16": [0.39, 3.53, 4.42], "Al17": [7.42, 10.26, 3.69], "Al18": [6.94, 5.5, 3.08], "Al19": [7.24, 8.26, 1.04], "Al20": [1.81, 1.63, 10.02], "Al21": [9.11, 9.63, 8.13], "Al22": [4.69, 8.65, 9.72], "Al23": [5.06, 0.33, 1.96], "Al24": [8.85, 3.89, 2.1], "Al25": [1.78, 0.96, 4.71], "Al26": [5.54, 5.31, 9.24], "Al27": [4.84, 6.03, 6.11], "Al28": [10.25, 7.15, 7.22], "Al29": [6.33, 3.28, 6.9], "Al30": [2.38, 6.76, 10.2], "Al31": [2.74, 8.06, 7.6], "Al32": [7.39, 7.44, 8.73], "Al33": [1.24, 9.18, -0.06], "Al34": [1.91, 7.12, 2.56], "Al35": [1.87, 6.08, 5.5], "Al36": [10.3, 6.59, 0.78], "Al37": [6.49, 0.01, 8.87], "Al38": [3.19, 3.37, 5.77], "Al39": [1.0, 2.23, 6.86], "Al40": [0.38, 3.56, 1.07], "Al41": [0.56, 10.11, 7.22], "Al42": [9.68, 1.63, 9.02], "Al43": [9.36, 4.03, 6.96], "Al44": [2.33, 10.33, 2.22], "Al45": [8.98, 8.81, 5.14], "Al46": [3.57, 0.42, 7.5], "Al47": [3.39, 4.56, 0.68], "Al48": [4.64, 7.42, 1.71], "N49": [1.4, 6.79, 7.15], "N50": [10.15, 3.0, 5.73], "N51": [7.06, 8.84, 4.82], "N52": [2.11, 2.83, 4.29], "N53": [2.14, 3.19, 0.93], "N54": [9.74, 4.83, 0.56], "N55": [3.16, 6.29, 1.48], "N56": [6.66, 8.75, 9.76], "N57": [10.15, 5.36, 7.97], "N58": [4.9, 3.92, 10.24], "N59": [5.91, 1.47, 0.71], "N60": [6.42, 7.02, 2.15], "N61": [4.21, 7.85, 6.32], "N62": [7.74, 9.84, 1.96], "N63": [6.2, 5.98, 4.72], "O64": [4.31, 3.71, 2.37], "O65": [7.42, 9.76, 7.37], "O66": [1.89, 8.7, 1.81], "O67": [4.75, -0.51, 8.6], "O68": [4.79, 9.22, 1.15], "O69": [10.84, 9.83, 8.81], "O70": [1.8, 3.84, 6.99], "O71": [7.35, 5.7, 9.3], "O72": [8.72, 5.33, 3.31], "O73": [2.31, 5.14, 9.49], "O74": [9.72, 8.23, 3.62], "O75": [10.38, 10.09, 1.11], "O76": [4.94, 2.91, 5.73], "O77": [0.61, 7.18, 10.34], "O78": [9.13, 6.86, 5.64], "O79": [7.71, 4.49, 6.58], "O80": [4.86, 6.79, 9.92], "O81": [5.05, 10.56, 6.09], "O82": [8.79, 0.1, 4.65], "O83": [4.45, 8.07, 3.44], "O84": [2.8, 10.04, 4.12], "O85": [5.85, 0.78, 3.61], "O86": [10.16, 8.96, 6.5], "O87": [1.85, 0.24, 0.53], "O88": [3.33, 1.58, 9.03], "O89": [7.06, 4.02, 2.12], "O90": [2.33, 9.75, 7.17], "O91": [3.51, 1.04, 2.34], "O92": [2.07, 7.37, 4.32], "O93": [0.46, 5.27, 4.8], "O94": [2.72, 1.62, 6.4], "O95": [0.7, 1.71, 8.53], "O96": [9.4, 0.74, 7.43], "O97": [7.26, 1.95, 5.84], "O98": [10.54, 3.45, 2.64], "O99": [5.31, 4.86, 7.5], "O100": [0.86, 0.83, 3.06], "O101": [0.33, 6.33, 2.46], "O102": [8.96, 7.67, 1.02], "O103": [6.68, 7.24, 7.11], "O104": [3.39, 5.18, 5.51], "O105": [10.62, 2.14, 0.23], "O106": [0.5, 0.65, 5.9], "O107": [8.19, 0.52, 9.65], "O108": [8.87, 3.16, 8.53], "O109": [6.04, 1.97, 8.24], "O110": [8.69, 1.96, 1.89], "O111": [9.06, 7.84, 8.43], "O112": [2.81, 8.33, 9.42]}}, "gap_in_hse06_ev": 4.67, "gap_in_r2scan_ev": 3.72, "levels": [{"charges": "+1/0", "above_valence_edge_in_hse06_ev": 4.47, "below_conduction_edge_in_hse06_ev": 0.2, "above_valence_edge_in_r2scan_ev": 3.68, "notes_on_hse06": ["Here a carrier lies mainly on the film's atoms beyond the defect's first neighbours at charge 0, in a trap that the film has anyway or that the defect made."]}, {"charges": "0/−1", "above_valence_edge_in_hse06_ev": 4.06, "below_conduction_edge_in_hse06_ev": 0.61, "above_valence_edge_in_r2scan_ev": 3.44, "notes_on_hse06": ["Here a carrier lies mainly on the film's atoms beyond the defect's first neighbours at charge 0 and −1, in a trap that the film has anyway or that the defect made."]}, {"charges": "+1/−1", "above_valence_edge_in_hse06_ev": 4.27, "below_conduction_edge_in_hse06_ev": 0.4, "above_valence_edge_in_r2scan_ev": 3.56, "notes_on_hse06": ["Here a carrier lies mainly on the film's atoms beyond the defect's first neighbours at charge −1, in a trap that the film has anyway or that the defect made."]}], "states_in_hse06": [{"charge": "+1", "unpaired_electrons": 0, "lowest_of_the_charges_tried_at_fermi_levels": "below 4.27 eV", "formation_energy_in_hse06_ev": -6.42, "formation_energy_in_r2scan_ev": -5.68, "correction_included_in_hse06_ev": 0.19, "bonds_of_the_added_O": "Al at 1.76, Al at 1.77, Al at 1.90 Å", "unpaired_electrons_tried_in_either_method": [0], "starts": {"HSE06": 1, "r²SCAN": 7}, "largest_force_ev_per_angstrom": 0.015, "relaxed_positions_of_atoms_that_moved_over_0.15_angstrom": {"Al15": [10.33, 1.37, 1.87], "Al33": [0.81, 9.32, 0.21], "O75": [10.29, 10.19, 1.19], "O80": [4.99, 6.79, 10.04], "O112": [3.06, 8.1, 9.24]}}, {"charge": "0", "unpaired_electrons": 1, "carriers": "some trapped elsewhere in the film", "formation_energy_in_hse06_ev": -1.95, "formation_energy_in_r2scan_ev": -2.0, "bonds_of_the_added_O": "Al at 1.76, Al at 1.77, Al at 1.88 Å", "atoms_with_most_spin": [{"atom": "Al40", "spin": 0.32, "from_the_added_atom_angstrom": 5.7, "bonds": "N at 1.85, O at 1.90, N at 1.91, O at 1.96 Å"}, {"atom": "Al36", "spin": 0.13, "from_the_added_atom_angstrom": 4.5, "bonds": "O at 1.77, O at 1.78, O at 1.85, N at 1.90 Å"}, {"atom": "N54", "spin": 0.11, "from_the_added_atom_angstrom": 6.0, "bonds": "Al at 1.79, Al at 1.89, Al at 1.90, Al at 1.91 Å"}], "other_minima": [{"uncorrected_energy_over_this_in_hse06_ev": 0.47, "unpaired_electrons": 1}], "unpaired_electrons_tried_in_either_method": [1], "starts": {"HSE06": 3, "r²SCAN": 12}, "largest_force_ev_per_angstrom": 0.04, "relaxed_positions_of_atoms_that_moved_over_0.15_angstrom": {"Al15": [10.38, 1.46, 1.83], "Al22": [4.84, 8.62, 9.71], "Al33": [0.81, 9.32, 0.2], "Al40": [0.42, 3.75, 0.92], "N54": [9.54, 4.83, 0.6], "O66": [1.74, 8.72, 1.86], "O69": [10.72, 9.89, 8.89], "O73": [2.45, 5.24, 9.41], "O75": [10.31, 10.23, 1.18], "O77": [0.63, 7.35, 10.3], "O80": [5.0, 6.79, 10.07], "O90": [2.31, 9.74, 7.32], "O95": [0.71, 1.57, 8.47], "O112": [3.09, 8.1, 9.24]}}, {"charge": "−1", "unpaired_electrons": 0, "carriers": "some trapped elsewhere in the film", "lowest_of_the_charges_tried_at_fermi_levels": "above 4.27 eV", "formation_energy_in_hse06_ev": 2.11, "formation_energy_in_r2scan_ev": 1.44, "correction_included_in_hse06_ev": 0.27, "bonds_of_the_added_O": "Al at 1.76, Al at 1.78, Al at 1.87 Å", "shortest_new_or_shortened_unbridged_contacts_between_the_films_cations": ["Al8–Al40 at 2.67 Å"], "trapped_pairs": [{"what": "a pair of electrons", "mainly_on": [{"atom": "Al40", "share": 0.3, "from_the_added_atom_angstrom": 5.4, "bonds": "N at 1.87, O at 1.88, N at 1.92, Al at 2.67 Å"}, {"atom": "Al8", "share": 0.2, "from_the_added_atom_angstrom": 3.9, "bonds": "O at 1.84, O at 1.86, N at 2.00, N at 2.16, Al at 2.67 Å"}]}], "unpaired_electrons_tried_in_either_method": [0, 2], "starts": {"HSE06": 1, "r²SCAN": 26}, "largest_force_ev_per_angstrom": 0.019, "relaxed_positions_of_atoms_that_moved_over_0.15_angstrom": {"Al8": [1.16, 4.92, 8.35], "Al15": [10.41, 1.58, 1.84], "Al33": [0.81, 9.32, 0.21], "Al40": [0.53, 3.78, 0.19], "N57": [10.0, 5.44, 7.85], "O66": [1.75, 8.71, 1.87], "O73": [2.65, 5.29, 9.39], "O75": [10.33, 10.28, 1.18], "O80": [4.99, 6.82, 10.09], "O95": [0.74, 1.43, 8.41], "O98": [10.41, 3.27, 2.75], "O102": [9.08, 7.79, 1.03], "O110": [8.66, 2.04, 1.71], "O112": [3.09, 8.15, 9.26]}}]}